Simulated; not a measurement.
{"formula": "Tl2SnAs2S6", "space_group": "P-3", "property": "spin–orbit splittings at the band edges", "method": {"name": "r²SCAN with spin–orbit coupling", "program": "dft", "known_error": "In our tests on 11 semiconductors with no atom heavier than tellurium, r²SCAN's split-off energies were typically 5% under the measured ones (in Carrier and Wei, arXiv:cond-mat/0403409), while its gaps are usually too narrow, and its spin splittings have had only one test against measurement (Sakano et al., arXiv:1205.3005)."}, "notes": ["The bands, and so the gap, were made self-consistent with spin–orbit coupling, with no atom moved.", "The crystal has an inversion, which with time reversal keeps every level twofold, so no band's spins are split.", "Coordinates of k are in the reciprocal axes of the conventional cell.", "The remaining notes are on the crystal's structure and ground state.", "The gap in r²SCAN+rVV10 is typically 20 to 30% too narrow, by our tests."], "values": {"r²SCAN_gap_without_the_coupling_eV": 1.27, "r²SCAN_gap_with_the_coupling_eV": 1.25, "valence_top_at": "near k = (0.14, 0.05, 0.33)", "conduction_bottom_at": "A", "valence_spin_splitting_meV": 0, "valence_spin_splitting_coefficient_α_eV_Å": 0, "conduction_spin_splitting_meV": 0, "conduction_spin_splitting_coefficient_α_eV_Å": 0}, "measured": ["Measured: band gap 1.68 eV (powder, diffuse reflectance).", "Measured: optical gap 1.68 eV (at an unstated temperature, by diffuse reflectance)."], "structure": {"cell": {"a": 6.685, "c": 7.156}, "sites": [["Tl", "2d", "1/3", "2/3", 0.3831], ["Sn", "1a", 0, 0, 0], ["As", "2d", "1/3", "2/3", 0.9253], ["S", "6g", 0.1203, 0.3346, 0.7679]], "relaxed_in": "r²SCAN+rVV10", "starting_structure": "a measured one from the Crystallography Open Database"}, "ground_state": {"method": "r²SCAN+rVV10", "program": "dft", "energy_above_hull_meV_per_atom": 0, "magnetic_order": "none"}, "notes_on_the_results": {"notes": ["Without the coupling, neither edge is a threefold level that lies clear of the other bands, so no split-off energy is given."]}, "run_times": {"this_property": ["r²SCAN single point, 2 runs (11 atoms): 7 s (4×4×4 k-mesh) and 17 s (150 k-points) on 4 vCPUs.", "r²SCAN single point with band energies, 3 runs (11 atoms, 4×4×4 k-mesh): from 10 s (bands at 15 k-points) to 19 s (bands at 49 k-points) on 4 vCPUs (Intel Xeon), summing to 42 s.", "r²SCAN+SOC single point with band energies (11 atoms, 4×4×4 k-mesh, with a search for the band edges): 3.3 min on 16 vCPUs (Intel Xeon).", "Together these used 58 vCPU-minutes."]}}